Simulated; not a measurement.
{"material": "Fm-3m TaC(100) on Fm-3m TiC(100)", "family": "joints between two conductors", "design": {"substrate": "TiC", "film": "TaC", "fit": 1}, "method": "One abrupt interface between two stoichiometric slabs in vacuum, at 0 K, with the film strained to the substrate. Indices are on the axes of each space group's standard setting. Each crystal was relaxed beforehand in r²SCAN+rVV10 in VASP. The learned potential PET-MAD ranked its faces and endings, and with D3 chose the arrangement, and but for magnetic metals and some other magnets set the film's thinning and inner displacements and each slab's far face, which DFT holds as they are. r²SCAN+rVV10 in our DFT code (PAW, 480 eV, dipole correction) relaxed up to 6 Å on each side of the interface, and the same atoms of each slab alone, for up to three pairs of endings. The values are those of the pair with the highest work of separation less the cost of its two cuts, which is the potential's less what the bare slabs gain in DFT.", "check_against_measurements": {"summary": "The works were compared with published values for 30 pairs. The 6 pairs of solid elements, whose values rest on estimated surface energies, were 0.27 J/m² off (root mean square), but the 24 of a metal on a carbide, nitride or boride, mostly measured as liquid drops and then raised by 28% (the median by which the solid metals' calculated surface energies exceed their liquids' measured surface tensions), were 1.3 J/m² too high on average, and their differences hardly beat predicting none (1.15 against 1.26 J/m²). The work functions of 41 faces, nearly all of elements, were 0.31 eV off, and 0.11 eV too low on average. Works between other compounds, and the distance, are unchecked. About a fifth of the library was added after this comparison: most of its magnets, ordered alloys and semimetals, every crystal of over 24 atoms, and those with Pr, Nd or a noble gas.", "properties": {"work of separation": {"bar": "missed, with an error in a change of 1.18 J/m², against a bar of 0.45 and 1.44 for predicting no change", "least_change_taken_as_resolved": "1.45 J/m²"}, "contact potential": {"bar": "missed, with an error in a change of 0.41 eV, against a bar of 0.30 and 0.82 for predicting no change", "least_change_taken_as_resolved": "0.45 eV"}}}, "warnings": ["Nothing tests how far the two crystals would react in time, or whether this interface could be grown. Other faces, endings or oxygen contents can give very different values."], "substrate": {"formula": "TiC", "space_group": "Fm-3m", "lattice_lengths_A": [4.326, 4.326, 4.326], "face": "(100)", "cells_in_the_ending": 1, "outer_planes_before_relaxing": "TiC, TiC at 2.2 Å", "on_the_relaxed_bare_face": "each element's outermost atom lies at a depth of 0.0 Å for C and 0.1 Å for Ti", "bare_work_function_eV": 4.52}, "film": {"formula": "TaC", "space_group": "Fm-3m", "lattice_lengths_A": [4.455, 4.455, 4.455], "face": "(100)", "cells_in_the_ending": 1, "outer_planes_before_relaxing": "TaC, TaC at 2.2 Å", "on_the_relaxed_bare_face": "each element's outermost atom lies at a depth of 0.0 Å for C and 0.2 Å for Ta", "note": "The lattice lengths are the unstrained crystal's, and the bare levels the strained film's.", "bare_work_function_eV": 3.63}, "fit": "1 cell of TaC(100) on 1 of TiC(100), with [01-1] along [011], in 9.4 Å² and 24 atoms; the film is strained by −2.9% and −2.9% in the plane and +0.8% along its normal", "values": {"work_of_separation_J_per_m2": 4.38, "shortest_distance_across_A": 2.16, "contact_potential_eV": -0.89}, "standard_errors": {}, "definitions": {"work_of_separation_J_per_m2": "The energy to part the interface into two relaxed slabs, with the film still strained.", "shortest_distance_across_A": "The shortest distance between an atom of the substrate and one of the film.", "contact_potential_eV": "The film's work function less the substrate's, on the bare faces that join."}, "search": ["the learned potential PET-MAD, with D3's dispersion, relaxed 32 placings, and has a work of separation of 4.61 J/m² for this one", "TiC ends, before relaxing and in one cell of its face, in TiC, TiC at 2.2 Å", "TaC ends, before relaxing and in one cell of its face, in TaC, TaC at 2.2 Å"], "other_endings": [], "bonding": "shortest distance across 2.16 Å (Ta–C, the film's atom first); contacts within 1.17 times their covalent radii and 0.7 Å of both atoms' shortest: Ta–C 10.7 per nm² at 2.16 Å, C–Ti 10.7 per nm² at 2.25 Å", "structure": {"cell_A": [[3.059, 0.0, 0.0], [0.0, 3.059, 0.0], [0.0, 0.0, 38.4]], "symbols": "Ti C Ti C Ti C Ti C Ti C Ti C Ta C Ta C Ta C Ta C Ta C Ta C", "substrate_atoms": 12, "positions_from_the_learned_potential_A": [[1.53, 1.53, 7.13], [3.06, 0.0, 7.03], [3.06, 0.0, 9.22], [1.53, 1.53, 9.21], [1.53, 1.53, 11.37], [3.06, 3.06, 11.36], [0.0, 0.0, 13.53], [1.53, 1.53, 13.53], [1.53, 1.53, 15.68], [3.06, 3.06, 15.69], [0.0, 3.06, 17.82], [1.53, 1.53, 17.85], [0.01, 3.05, 31.11], [1.53, 1.52, 31.37], [1.53, 1.52, 28.96], [0.0, 3.05, 29.04], [0.0, 3.05, 26.77], [1.53, 1.52, 26.77], [1.53, 1.52, 24.51], [3.06, 3.05, 24.54], [3.06, 3.05, 22.31], [1.53, 1.52, 22.27], [1.53, 1.53, 20.0], [0.0, 3.06, 20.05]], "relaxed_positions_A": [[1.53, 1.53, 7.13], [3.06, 0.0, 7.03], [3.06, 0.0, 9.22], [1.53, 1.53, 9.21], [1.53, 1.53, 11.37], [3.06, 3.06, 11.36], [-0.0, 0.0, 13.52], [1.53, 1.53, 13.53], [1.53, 1.53, 15.66], [3.06, 3.06, 15.69], [-0.0, 3.06, 17.8], [1.53, 1.53, 17.87], [0.0, 3.06, 31.17], [1.53, 1.53, 31.43], [1.53, 1.53, 29.02], [-0.0, 3.06, 29.1], [-0.0, 3.06, 26.83], [1.53, 1.53, 26.83], [1.53, 1.53, 24.54], [3.06, 3.06, 24.6], [3.06, 3.06, 22.34], [1.53, 1.53, 22.29], [1.53, 1.53, 20.02], [-0.0, 3.06, 20.05]], "largest_force_eV_per_A": 0.055}, "run_times": ["structure search with the learned potential PET-MAD and D3 (24 atoms): 71 s on 16 vCPUs (AMD EPYC).", "r²SCAN+rVV10 relaxation of a slab in our DFT code, 3 runs (12 to 24 atoms): 19 to 69 s each on 16 vCPUs (AMD EPYC, Intel Xeon).", "r²SCAN+rVV10 single point of a slab in our DFT code, 3 runs (12 to 24 atoms): 6 to 43 s each on 16 vCPUs (AMD EPYC, Intel Xeon)."]}